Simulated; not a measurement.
{"formula": "V4WMn", "space_group": "P2/m", "property": "orbital make-up of the electronic states", "method": {"name": "r²SCAN, with Löwdin's projections of the states", "program": "our DFT code", "known_error": "In our tests on 61 crystals, our DFT code and VASP agreed within 0.05 eV on a centre and 1 point on a share nine times in ten, but another choice of orbitals often changes a share by 10 to 60% of itself, and typically moves a centre by 0.1 eV, or by 0.3 for an early metal's d and 0.7 for a metal's p."}, "notes": ["Our DFT code projects the states on free atoms' orbitals, made orthogonal by Löwdin's method, and our own script averages over energy, so counts and shares are approximate.", "A shell's centre is the mean energy of the middle 80% of its filled states, over all its element's atoms, and its marks are the means around their 10% and 90% points. Its count includes its share of the bonds, so a formally empty shell has one too.", "Energies are from the Fermi level, and states are counted down to −12 eV, or −17 for V 3d and W 5d. A shell may have gaps between its marks, so its centre is a mean and needn't be a level. Weight in a distant band can pull a mark far out, and the centre too.", "Densities of states are of both spins, and are converged to about 5%, except beside narrow peaks and in dips. Those at the Fermi level are averaged over about 0.1 eV, so beside a steep edge they take in its tail.", "The rest of the states lies in shells that aren't named, such as most elements' outer s, or in no orbital, as between the atoms. Most metals' empty p shells aren't projected on, so their neighbours' counts and shares take in part of that weight.", "These states are calculated without spin–orbit coupling, which would split W 5d.", "The remaining notes are on the crystal's structure and ground state.", "r²SCAN can give a metal moments that are too large, or that the real one lacks, and can choose the wrong order."], "values": {"filled_shells": {"V 3d": {"electrons_per_atom": 4.0, "centre_eV": -1.44, "lower_mark_eV": -3.4, "upper_mark_eV": -0.3}, "W 5d": {"electrons_per_atom": 5.1, "centre_eV": -2.37, "lower_mark_eV": -3.9, "upper_mark_eV": -0.8}, "Mn 3d": {"electrons_per_atom": 5.8, "centre_eV": -2.26, "lower_mark_eV": -3.4, "upper_mark_eV": -0.7}}, "states_at_the_fermi_level_per_eV_per_atom": 0.83, "mean_states_per_eV_per_atom_in_ranges_from_the_fermi_level": {"−1.5 to 0 eV": 1.51, "−0.3 to 0 eV": 1.36, "0 to 0.3 eV": 0.67, "0 to 1.5 eV": 0.7}, "shares_at_the_fermi_level_percent": {"V 3d": 69, "Mn 3d": 7, "W 5d": 7, "the rest": 17}, "states_at_the_fermi_level_per_eV_per_atom_of_its_element": {"V 3d": 0.86, "W 5d": 0.33, "Mn 3d": 0.36}}, "structure": {"cell": {"a": 2.656, "b": 4.169, "c": 7.369, "beta": 89.26}, "sites": [["V", "2m", 0.3351, 0, 0.3387], ["V", "2n", 0.3322, 0.5, 0.8284], ["W", "1a", 0, 0, 0], ["Mn", "1f", 0, 0.5, 0.5]], "relaxed_in": "r²SCAN", "starting_structure": "a calculated one from the Alexandria database"}, "ground_state": {"method": "r²SCAN", "program": "our DFT code", "energy_above_hull_meV_per_atom": 44, "magnetic_order": "antiferromagnetic"}, "notes_on_the_results": {"notes": ["Within 1.5 eV of the Fermi level the density of states, per eV and atom and averaged over about 0.1 eV, is highest (1.82) at −0.30 eV. Within 1.5 eV of the Fermi level it is lowest (0.36) at +0.60 eV."]}, "run_times": {"this_property": ["Our DFT code, r²SCAN single point with density of states (12 atoms, 315 k-points, 1,872-point k-mesh for the density of states, spin-polarised): 2.0 min on 16 vCPUs (AMD EPYC)."]}}